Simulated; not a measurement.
{"material": "amorphous ZrO₂ on 3C-SiC", "family": "amorphous insulators on silicon, germanium and other cubic channels", "design": {"channel": "3C-SiC", "host": "Zr", "guest": "Zr", "share": 0.1, "nitrogen": 0}, "what": "one periodic stack of amorphous ZrO₂ and 3C-SiC(001), with two interfaces", "formula": "Zr26C60O72Si70", "method": "A stack is periodic, with two abrupt interfaces on 3C-SiC(001), and has no native oxide, interlayer, hydrogen or fixed charge. Both of the channel's faces end in Si. The insulator has just enough extra anions to take the electrons of the faces' cut bonds. The insulator was melted and quenched between the faces by the learned potential PET-MAD, with every mass set to 25 u, under restraints that keep the channel whole, its back bonds free of anions, the anions apart and the film unpolarised. Then r²SCAN relaxed it for up to about eight steps at one k-point, with the channel's inner planes held, and lined up the two sides by the potentials at their atoms. The insulator's edges are medians over 6 cells of the glass alone, which PET-MAD quenched and r²SCAN relaxed. They are from PBE0 with 1/ε∞ of exact exchange, in one snapshot of PET-MAD's zero-point and 300 K vibrations. The channel's edges are HSE06's at r²SCAN's lattice, with the valence edge raised as spin–orbit coupling raises r²SCAN's. The code is our DFT code, but for the channel's lattice and spin–orbit shift and the glass's ε∞, which are VASP's.", "check_against_measurements": {"summary": "This method failed its check, against internal photoemission from one group on 12 channels and photoemission from seven groups on silicon. Between channels, a change in the insulator's conduction edge over the channel's valence edge was 0.68 eV off (root mean square), where 0.5 was allowed and predicting no change gives 0.70. A change of insulator was 0.69 eV off for electrons, against 0.64, and 0.87 for holes, against 0.92. Without silica, both were about twice as far off as predicting no change. Against internal photoemission, the conduction edges of insulators other than silica lay 0.5 eV too low on silicon, on average, and 0.5 eV too high on germanium. Barriers for holes were 0.7 eV too high on average, and Al₂O₃'s and HfO₂'s on silicon 0.9 to 2.3 eV too high. Nine of the alloy channels weren't compared, SiGe among them. The channel's gap, which the barrier for electrons subtracts, is unchecked, as are the density, the permittivity and the bonds.", "properties": {}}, "caveats": ["The potential feels no long-range field, and it sets where the ions near the interface end up, and so the interface's dipole. Melting eight pairs again in r²SCAN moved their mean barriers by up to 0.7 eV, and the standard errors leave that out.", "A stack has a gap if r²SCAN gives it over 0.3 eV at its one k-point. The others are averaged in, and the mean is unsound if they are the majority.", "By our own rule, a cell is partly crystallised if its cations' strongest Bragg peak is over half a perfect crystal's. Glassy ones have 0.15 to 0.4 of it, and some lie between.", "The hybrid's gaps of these glasses can miss those of real films by about 2 eV either way. Silica's is 9.9 eV against a measured 8.9 (Afanas'ev and Stesmans, 2000)."], "this_stack": {"electron_barrier_ev": 1.854, "hole_barrier_ev": 1.373, "r2scan_gap_at_one_k_point_ev": 2.631}, "mean_of_all_stacks": {"electron_barrier_ev": 1.965, "hole_barrier_ev": 1.262, "percent_with_a_gap": 100.0}, "partly_crystallised": false, "strongest_bragg_peak_of_the_cations": 0.353, "mean_atom_of_the_channel_faces": {"bonds_to_insulator_anions": 2.0, "bonds_to_insulator_cations": 0.0, "bonds_along_the_face": 0.0, "share_with_under_four_bonds": 0.0}, "largest_force_left_ev_angstrom": 0.369, "quench_ps": 13.8, "structure_from_learned_potential": {"lattice_angstrom": [[8.708, 4.354, 0.0], [-4.354, 8.708, 0.0], [0.0, 0.0, 28.598]], "sites_fractional": [["Si", 0.9835, 0.9934, 0.4511], ["Si", 0.2715, 0.0771, 0.4579], ["Si", 0.1805, 0.3799, 0.4633], ["Si", 0.5301, 0.5229, 0.4597], ["Si", 0.3985, 0.8005, 0.4553], ["Si", 0.6922, 0.9016, 0.4565], ["Si", 0.6085, 0.2227, 0.4655], ["Si", 0.8942, 0.2982, 0.4508], ["Si", 0.8174, 0.6065, 0.4535], ["Si", 0.106, 0.6998, 0.4551], ["C", 0.2481, 0.2426, 0.4225], ["C", 0.3438, 0.9461, 0.4172], ["C", 0.4557, 0.6528, 0.4187], ["C", 0.5522, 0.3592, 0.4229], ["C", 0.6398, 0.0583, 0.4232], ["C", 0.7523, 0.7553, 0.4182], ["C", 0.8523, 0.4525, 0.4161], ["C", 0.9435, 0.1473, 0.4153], ["C", 0.047, 0.845, 0.4167], ["C", 0.1565, 0.5417, 0.4222], ["Si", 0.0994, 0.1983, 0.3802], ["Si", 0.1976, 0.8978, 0.3793], ["Si", 0.304, 0.5966, 0.3821], ["Si", 0.4001, 0.3006, 0.3838], ["Si", 0.4956, 0.0027, 0.3819], ["Si", 0.6018, 0.7021, 0.38], ["Si", 0.6989, 0.4018, 0.3804], ["Si", 0.7914, 0.0999, 0.3804], ["Si", 0.899, 0.7996, 0.3791], ["Si", 0.0051, 0.4994, 0.3804], ["C", 0.15, 0.05, 0.3426], ["C", 0.45, 0.15, 0.3426], ["C", 0.35, 0.45, 0.3426], ["C", 0.65, 0.55, 0.3426], ["C", 0.55, 0.85, 0.3426], ["C", 0.85, 0.95, 0.3426], ["C", 0.75, 0.25, 0.3426], ["C", 0.05, 0.35, 0.3426], ["C", 0.95, 0.65, 0.3426], ["C", 0.25, 0.75, 0.3426], ["Si", 0.0, 0.0, 0.3045], ["Si", 0.3, 0.1, 0.3045], ["Si", 0.2, 0.4, 0.3045], ["Si", 0.5, 0.5, 0.3045], ["Si", 0.4, 0.8, 0.3045], ["Si", 0.7, 0.9, 0.3045], ["Si", 0.6, 0.2, 0.3045], ["Si", 0.9, 0.3, 0.3045], ["Si", 0.8, 0.6, 0.3045], ["Si", 0.1, 0.7, 0.3045], ["C", 0.25, 0.25, 0.2664], ["C", 0.35, 0.95, 0.2664], ["C", 0.45, 0.65, 0.2664], ["C", 0.55, 0.35, 0.2664], ["C", 0.65, 0.05, 0.2664], ["C", 0.75, 0.75, 0.2664], ["C", 0.85, 0.45, 0.2664], ["C", 0.95, 0.15, 0.2664], ["C", 0.05, 0.85, 0.2664], ["C", 0.15, 0.55, 0.2664], ["Si", 0.1, 0.2, 0.2284], ["Si", 0.2, 0.9, 0.2284], ["Si", 0.3, 0.6, 0.2284], ["Si", 0.4, 0.3, 0.2284], ["Si", 0.5, 1.0, 0.2284], ["Si", 0.6, 0.7, 0.2284], ["Si", 0.7, 0.4, 0.2284], ["Si", 0.8, 0.1, 0.2284], ["Si", 0.9, 0.8, 0.2284], ["Si", 1.0, 0.5, 0.2284], ["C", 0.15, 0.05, 0.1903], ["C", 0.45, 0.15, 0.1903], ["C", 0.35, 0.45, 0.1903], ["C", 0.65, 0.55, 0.1903], ["C", 0.55, 0.85, 0.1903], ["C", 0.85, 0.95, 0.1903], ["C", 0.75, 0.25, 0.1903], ["C", 0.05, 0.35, 0.1903], ["C", 0.95, 0.65, 0.1903], ["C", 0.25, 0.75, 0.1903], ["Si", 0.0, 0.0, 0.1523], ["Si", 0.3, 0.1, 0.1523], ["Si", 0.2, 0.4, 0.1523], ["Si", 0.5, 0.5, 0.1523], ["Si", 0.4, 0.8, 0.1523], ["Si", 0.7, 0.9, 0.1523], ["Si", 0.6, 0.2, 0.1523], ["Si", 0.9, 0.3, 0.1523], ["Si", 0.8, 0.6, 0.1523], ["Si", 0.1, 0.7, 0.1523], ["C", 0.25, 0.25, 0.1142], ["C", 0.35, 0.95, 0.1142], ["C", 0.45, 0.65, 0.1142], ["C", 0.55, 0.35, 0.1142], ["C", 0.65, 0.05, 0.1142], ["C", 0.75, 0.75, 0.1142], ["C", 0.85, 0.45, 0.1142], ["C", 0.95, 0.15, 0.1142], ["C", 0.05, 0.85, 0.1142], ["C", 0.15, 0.55, 0.1142], ["Si", 0.1002, 0.2011, 0.0717], ["Si", 0.2013, 0.9008, 0.0774], ["Si", 0.2999, 0.5964, 0.0775], ["Si", 0.3962, 0.2962, 0.0748], ["Si", 0.4998, 0.0002, 0.0764], ["Si", 0.5996, 0.7013, 0.0778], ["Si", 0.6993, 0.4025, 0.0768], ["Si", 0.8019, 0.1059, 0.075], ["Si", 0.8981, 0.8065, 0.0779], ["Si", 0.9989, 0.5, 0.075], ["C", 0.1555, 0.0453, 0.0358], ["C", 0.4479, 0.1457, 0.0358], ["C", 0.3451, 0.4476, 0.0371], ["C", 0.6474, 0.5545, 0.0393], ["C", 0.5523, 0.8483, 0.0393], ["C", 0.8521, 0.9547, 0.0372], ["C", 0.7497, 0.2591, 0.0368], ["C", 0.0475, 0.353, 0.028], ["C", 0.9454, 0.6576, 0.0417], ["C", 0.2512, 0.7477, 0.0419], ["Si", 0.0094, 0.9835, 0.9988], ["Si", 0.3106, 0.0674, 0.9957], ["Si", 0.2006, 0.4321, 0.9919], ["Si", 0.4998, 0.4946, 0.003], ["Si", 0.4032, 0.7844, 0.0049], ["Si", 0.6976, 0.9084, 0.0016], ["Si", 0.6001, 0.203, 0.0007], ["Si", 0.873, 0.3378, 0.992], ["Si", 0.7935, 0.6242, 0.0045], ["Si", 0.0966, 0.7074, 0.007], ["Zr", 0.4588, 0.0705, 0.5629], ["O", 0.6947, 0.4739, 0.8358], ["O", 0.2663, 0.152, 0.8237], ["O", 0.1224, 0.7618, 0.6414], ["O", 0.2644, 0.4077, 0.9387], ["Zr", 0.1069, 0.3092, 0.5788], ["O", 0.7544, 0.5987, 0.632], ["O", 0.5476, 0.8443, 0.4823], ["Zr", 0.7097, 0.9842, 0.8175], ["Zr", 0.8439, 0.0865, 0.5666], ["O", 0.2276, 0.4915, 0.591], ["Zr", 0.7964, 0.3761, 0.6238], ["Zr", 0.4304, 0.892, 0.6653], ["O", 0.052, 0.8359, 0.9753], ["O", 0.0659, 0.1044, 0.5633], ["O", 0.6487, 0.0538, 0.9749], ["O", 0.6523, 0.6765, 0.7224], ["O", 0.1858, 0.4967, 0.7127], ["Zr", 0.0708, 0.8185, 0.8339], ["O", 0.3479, 0.6293, 0.8096], ["Zr", 0.3362, 0.2164, 0.6622], ["O", 0.2838, 0.1466, 0.9478], ["O", 0.8416, 0.4985, 0.9716], ["O", 0.4923, 0.0882, 0.6462], ["Zr", 0.5756, 0.5295, 0.6722], ["Zr", 0.0536, 0.1534, 0.7995], ["O", 0.7085, 0.3716, 0.6931], ["O", 0.457, 0.5237, 0.7344], ["O", 0.1883, 0.7338, 0.8817], ["O", 0.929, 0.2071, 0.7362], ["O", 0.3632, 0.0498, 0.503], ["O", 0.9733, 0.9615, 0.6784], ["Zr", 0.9988, 0.4055, 0.7202], ["O", 0.2498, 0.9924, 0.6802], ["O", 0.4423, 0.6387, 0.9763], ["Zr", 0.1235, 0.9774, 0.6178], ["O", 0.5129, 0.6572, 0.8918], ["O", 0.5488, 0.352, 0.9745], ["Zr", 0.7097, 0.3267, 0.7806], ["Zr", 0.4714, 0.7183, 0.7621], ["O", 0.5037, 0.3095, 0.7917], ["O", 0.3019, 0.7478, 0.7121], ["Zr", 0.8478, 0.7783, 0.6439], ["O", 0.9595, 0.6533, 0.4822], ["O", 0.5262, 0.2481, 0.5146], ["O", 0.3593, 0.9162, 0.9738], ["Zr", 0.2502, 0.5935, 0.6538], ["O", 0.1118, 0.3504, 0.7803], ["O", 0.0488, 0.2511, 0.8712], ["O", 0.0235, 0.3439, 0.482], ["O", 0.0564, 0.7113, 0.7747], ["O", 0.3275, 0.9329, 0.5963], ["O", 0.5163, 0.0191, 0.8304], ["O", 0.8532, 0.4837, 0.7624], ["O", 0.4456, 0.6846, 0.6417], ["Zr", 0.7915, 0.0614, 0.6999], ["O", 0.3404, 0.2325, 0.5852], ["O", 0.683, 0.5588, 0.4829], ["O", 0.8982, 0.3059, 0.5663], ["O", 0.8316, 0.9167, 0.7601], ["O", 0.1341, 0.9672, 0.7745], ["Zr", 0.109, 0.8372, 0.7185], ["Zr", 0.3259, 0.5894, 0.8862], ["O", 0.1191, 0.0399, 0.479], ["O", 0.1396, 0.1987, 0.64], ["O", 0.6013, 0.4124, 0.5987], ["Zr", 0.4198, 0.4157, 0.563], ["O", 0.6554, 0.0212, 0.5565], ["O", 0.641, 0.7595, 0.8095], ["O", 0.8435, 0.953, 0.4839], ["Zr", 0.2413, 0.2455, 0.888], ["Zr", 0.8289, 0.6991, 0.7648], ["O", 0.2434, 0.3579, 0.5152], ["O", 0.4385, 0.531, 0.5059], ["O", 0.9903, 0.4224, 0.6471], ["O", 0.8143, 0.1872, 0.8239], ["O", 0.6532, 0.1265, 0.7529], ["O", 0.7442, 0.7619, 0.9729], ["O", 0.9211, 0.904, 0.591], ["O", 0.4726, 0.925, 0.7379], ["O", 0.1388, 0.5811, 0.9743], ["Zr", 0.4323, 0.1068, 0.7761], ["O", 0.3236, 0.2406, 0.7317], ["O", 0.9915, 0.075, 0.9538], ["O", 0.8034, 0.1573, 0.6336], ["O", 0.8246, 0.271, 0.9432], ["O", 0.6953, 0.9, 0.6654], ["Zr", 0.6989, 0.6436, 0.8672], ["O", 0.2503, 0.7531, 0.4817], ["O", 0.7688, 0.2463, 0.4841], ["Zr", 0.8822, 0.128, 0.8976], ["O", 0.0058, 0.0042, 0.8515], ["O", 0.9331, 0.7002, 0.7022], ["O", 0.7521, 0.9746, 0.8845], ["O", 0.8827, 0.7262, 0.8414], ["Zr", 0.3163, 0.4222, 0.7766], ["O", 0.3111, 0.4101, 0.8514], ["O", 0.3968, 0.4169, 0.6535]]}, "structure_after_r2scan": {"lattice_angstrom": [[8.708, 4.354, 0.0], [-4.354, 8.708, 0.0], [0.0, 0.0, 28.598]], "sites_fractional": [["Si", 0.9834, 0.9943, 0.4516], ["Si", 0.2701, 0.0732, 0.4612], ["Si", 0.1804, 0.3735, 0.4658], ["Si", 0.5306, 0.5185, 0.4586], ["Si", 0.398, 0.8007, 0.4562], ["Si", 0.6942, 0.9004, 0.4564], ["Si", 0.6111, 0.2158, 0.4621], ["Si", 0.8938, 0.2996, 0.4508], ["Si", 0.8167, 0.6055, 0.4533], ["Si", 0.1055, 0.6979, 0.4552], ["C", 0.2487, 0.2396, 0.4241], ["C", 0.3436, 0.9463, 0.4183], ["C", 0.4558, 0.6525, 0.4194], ["C", 0.5527, 0.3566, 0.4217], ["C", 0.6421, 0.0555, 0.4222], ["C", 0.7525, 0.7546, 0.4181], ["C", 0.8521, 0.453, 0.4157], ["C", 0.9437, 0.1475, 0.4156], ["C", 0.048, 0.8457, 0.4172], ["C", 0.1573, 0.5398, 0.4229], ["Si", 0.1001, 0.1978, 0.381], ["Si", 0.1982, 0.8982, 0.3798], ["Si", 0.3036, 0.5963, 0.3827], ["Si", 0.3993, 0.2996, 0.3841], ["Si", 0.4952, 0.0018, 0.3821], ["Si", 0.6017, 0.7019, 0.3804], ["Si", 0.6995, 0.4017, 0.3802], ["Si", 0.7931, 0.0997, 0.3802], ["Si", 0.8997, 0.7998, 0.3794], ["Si", 0.0057, 0.4989, 0.3809], ["C", 0.15, 0.05, 0.3426], ["C", 0.45, 0.15, 0.3426], ["C", 0.35, 0.45, 0.3426], ["C", 0.65, 0.55, 0.3426], ["C", 0.55, 0.85, 0.3426], ["C", 0.85, 0.95, 0.3426], ["C", 0.75, 0.25, 0.3426], ["C", 0.05, 0.35, 0.3426], ["C", 0.95, 0.65, 0.3426], ["C", 0.25, 0.75, 0.3426], ["Si", 0.0, 0.0, 0.3045], ["Si", 0.3, 0.1, 0.3045], ["Si", 0.2, 0.4, 0.3045], ["Si", 0.5, 0.5, 0.3045], ["Si", 0.4, 0.8, 0.3045], ["Si", 0.7, 0.9, 0.3045], ["Si", 0.6, 0.2, 0.3045], ["Si", 0.9, 0.3, 0.3045], ["Si", 0.8, 0.6, 0.3045], ["Si", 0.1, 0.7, 0.3045], ["C", 0.25, 0.25, 0.2664], ["C", 0.35, 0.95, 0.2664], ["C", 0.45, 0.65, 0.2664], ["C", 0.55, 0.35, 0.2664], ["C", 0.65, 0.05, 0.2664], ["C", 0.75, 0.75, 0.2664], ["C", 0.85, 0.45, 0.2664], ["C", 0.95, 0.15, 0.2664], ["C", 0.05, 0.85, 0.2664], ["C", 0.15, 0.55, 0.2664], ["Si", 0.1, 0.2, 0.2284], ["Si", 0.2, 0.9, 0.2284], ["Si", 0.3, 0.6, 0.2284], ["Si", 0.4, 0.3, 0.2284], ["Si", 0.5, 1.0, 0.2284], ["Si", 0.6, 0.7, 0.2284], ["Si", 0.7, 0.4, 0.2284], ["Si", 0.8, 0.1, 0.2284], ["Si", 0.9, 0.8, 0.2284], ["Si", 1.0, 0.5, 0.2284], ["C", 0.15, 0.05, 0.1903], ["C", 0.45, 0.15, 0.1903], ["C", 0.35, 0.45, 0.1903], ["C", 0.65, 0.55, 0.1903], ["C", 0.55, 0.85, 0.1903], ["C", 0.85, 0.95, 0.1903], ["C", 0.75, 0.25, 0.1903], ["C", 0.05, 0.35, 0.1903], ["C", 0.95, 0.65, 0.1903], ["C", 0.25, 0.75, 0.1903], ["Si", 0.0, 0.0, 0.1523], ["Si", 0.3, 0.1, 0.1523], ["Si", 0.2, 0.4, 0.1523], ["Si", 0.5, 0.5, 0.1523], ["Si", 0.4, 0.8, 0.1523], ["Si", 0.7, 0.9, 0.1523], ["Si", 0.6, 0.2, 0.1523], ["Si", 0.9, 0.3, 0.1523], ["Si", 0.8, 0.6, 0.1523], ["Si", 0.1, 0.7, 0.1523], ["C", 0.25, 0.25, 0.1142], ["C", 0.35, 0.95, 0.1142], ["C", 0.45, 0.65, 0.1142], ["C", 0.55, 0.35, 0.1142], ["C", 0.65, 0.05, 0.1142], ["C", 0.75, 0.75, 0.1142], ["C", 0.85, 0.45, 0.1142], ["C", 0.95, 0.15, 0.1142], ["C", 0.05, 0.85, 0.1142], ["C", 0.15, 0.55, 0.1142], ["Si", 0.1004, 0.2005, 0.0717], ["Si", 0.2024, 0.8989, 0.0774], ["Si", 0.3001, 0.5961, 0.077], ["Si", 0.3968, 0.2971, 0.0748], ["Si", 0.4999, 0.9993, 0.0764], ["Si", 0.5997, 0.701, 0.0775], ["Si", 0.7004, 0.4021, 0.076], ["Si", 0.8027, 0.1058, 0.0747], ["Si", 0.8984, 0.8047, 0.0779], ["Si", 0.9995, 0.4991, 0.0743], ["C", 0.1572, 0.0437, 0.0371], ["C", 0.4487, 0.1458, 0.0366], ["C", 0.3474, 0.4482, 0.0363], ["C", 0.6483, 0.5543, 0.0387], ["C", 0.5517, 0.8478, 0.039], ["C", 0.8522, 0.9536, 0.0381], ["C", 0.7528, 0.2592, 0.035], ["C", 0.0491, 0.3515, 0.0268], ["C", 0.9455, 0.6562, 0.0412], ["C", 0.2515, 0.7462, 0.0409], ["Si", 0.0106, 0.9816, 0.0014], ["Si", 0.3112, 0.0686, 0.9972], ["Si", 0.2048, 0.4302, 0.9906], ["Si", 0.5018, 0.495, 0.002], ["Si", 0.4027, 0.7852, 0.0039], ["Si", 0.6987, 0.9084, 0.002], ["Si", 0.5997, 0.2017, 0.0013], ["Si", 0.8781, 0.3366, 0.9889], ["Si", 0.7939, 0.6246, 0.0039], ["Si", 0.0967, 0.705, 0.006], ["Zr", 0.4732, 0.0291, 0.563], ["O", 0.777, 0.4363, 0.8277], ["O", 0.3327, 0.124, 0.8318], ["O", 0.1343, 0.696, 0.6371], ["O", 0.2769, 0.4107, 0.9372], ["Zr", 0.1223, 0.2802, 0.5909], ["O", 0.7687, 0.5464, 0.6401], ["O", 0.5489, 0.8465, 0.4834], ["Zr", 0.7649, 0.9324, 0.8219], ["Zr", 0.8677, 0.039, 0.5752], ["O", 0.2694, 0.4468, 0.5985], ["Zr", 0.794, 0.3284, 0.6247], ["Zr", 0.4569, 0.8512, 0.6672], ["O", 0.0514, 0.8367, 0.9757], ["O", 0.0932, 0.0704, 0.5827], ["O", 0.6496, 0.0541, 0.9755], ["O", 0.6991, 0.6344, 0.7369], ["O", 0.2206, 0.4565, 0.7173], ["Zr", 0.1262, 0.7818, 0.8425], ["O", 0.3822, 0.6712, 0.8242], ["Zr", 0.379, 0.1845, 0.664], ["O", 0.2874, 0.1533, 0.9501], ["O", 0.8382, 0.5017, 0.9682], ["O", 0.5197, 0.0407, 0.6437], ["Zr", 0.6096, 0.5074, 0.6884], ["Zr", 0.0805, 0.1078, 0.801], ["O", 0.7163, 0.3254, 0.6988], ["O", 0.4792, 0.5209, 0.7512], ["O", 0.2299, 0.7147, 0.8965], ["O", 0.9564, 0.1545, 0.7372], ["O", 0.3521, 0.0278, 0.5073], ["O", 0.0067, 0.9121, 0.6774], ["Zr", 0.0569, 0.3319, 0.711], ["O", 0.2707, 0.9578, 0.6735], ["O", 0.4451, 0.6403, 0.9736], ["Zr", 0.1585, 0.8983, 0.6152], ["O", 0.5805, 0.5773, 0.8954], ["O", 0.5507, 0.3498, 0.9746], ["Zr", 0.7645, 0.2801, 0.774], ["Zr", 0.5302, 0.7138, 0.7803], ["O", 0.5563, 0.2683, 0.7915], ["O", 0.3128, 0.719, 0.7082], ["Zr", 0.8927, 0.7148, 0.6462], ["O", 0.9585, 0.6528, 0.4821], ["O", 0.5206, 0.2189, 0.51], ["O", 0.3601, 0.9196, 0.9741], ["Zr", 0.2911, 0.5551, 0.6595], ["O", 0.159, 0.2845, 0.7772], ["O", 0.0851, 0.2237, 0.8684], ["O", 0.021, 0.3466, 0.4823], ["O", 0.1, 0.6747, 0.7822], ["O", 0.3616, 0.871, 0.594], ["O", 0.5591, 0.9168, 0.8236], ["O", 0.9129, 0.4277, 0.7526], ["O", 0.4856, 0.6445, 0.6492], ["Zr", 0.8267, 0.9952, 0.7029], ["O", 0.3554, 0.192, 0.5891], ["O", 0.6813, 0.5598, 0.4827], ["O", 0.9111, 0.2537, 0.5702], ["O", 0.8883, 0.8678, 0.7661], ["O", 0.1814, 0.9342, 0.7793], ["Zr", 0.1342, 0.8049, 0.7248], ["Zr", 0.375, 0.5767, 0.8885], ["O", 0.1131, 0.0429, 0.4824], ["O", 0.1758, 0.2212, 0.659], ["O", 0.612, 0.3534, 0.5938], ["Zr", 0.4345, 0.373, 0.5561], ["O", 0.6747, 0.0069, 0.5581], ["O", 0.7143, 0.7091, 0.8219], ["O", 0.8445, 0.9499, 0.4837], ["Zr", 0.2746, 0.2402, 0.8871], ["Zr", 0.8862, 0.6299, 0.7749], ["O", 0.24, 0.3366, 0.5181], ["O", 0.438, 0.509, 0.5046], ["O", 0.9973, 0.3907, 0.6426], ["O", 0.8633, 0.1464, 0.8225], ["O", 0.6961, 0.0676, 0.7581], ["O", 0.7462, 0.7638, 0.9742], ["O", 0.945, 0.8481, 0.5908], ["O", 0.4977, 0.8858, 0.7371], ["O", 0.1332, 0.5745, 0.9748], ["Zr", 0.4819, 0.0647, 0.782], ["O", 0.3724, 0.1789, 0.7347], ["O", 0.9941, 0.0857, 0.9597], ["O", 0.8218, 0.1127, 0.6411], ["O", 0.8448, 0.2806, 0.9362], ["O", 0.7364, 0.8388, 0.6682], ["Zr", 0.772, 0.568, 0.8769], ["O", 0.2494, 0.7506, 0.4823], ["O", 0.7644, 0.2531, 0.4823], ["Zr", 0.9127, 0.1192, 0.8977], ["O", 0.0378, 0.9647, 0.8567], ["O", 0.9699, 0.664, 0.7085], ["O", 0.7774, 0.9714, 0.8889], ["O", 0.9457, 0.6734, 0.8538], ["Zr", 0.3584, 0.3662, 0.7737], ["O", 0.3406, 0.4058, 0.8466], ["O", 0.4392, 0.3831, 0.6714]]}, "definitions": "The barrier for holes is the channel's valence edge less the insulator's, and that for electrons is the insulator's conduction edge less the channel's. By our own rule, the glass's valence edge passes over one filled level for every 20 anions, which in oxides usually puts it 0.2 to 0.7 eV under the highest, and with nitrogen can put it further. Its conduction edge passes over up to as many empty levels that are spread over fewer than ten atoms.", "run_times": ["r²SCAN and HSE06 on the channel's crystal in our DFT code (8 atoms): 9 s on 16 vCPUs (AMD EPYC).", "melt, quench and vibrations of the glass with PET-MAD, 6 runs (99 atoms): 888 to 1,535 s each on 4 vCPUs (AMD EPYC, Intel Xeon).", "r²SCAN relaxation of the glass in our DFT code, 6 runs (99 atoms): 70 to 394 s each on 16 vCPUs (AMD EPYC, Intel Xeon).", "levels of the glass in our DFT code, once with HSE06 and twice with dielectric-dependent PBE0, 6 runs (99 atoms): 195 to 486 s each on 16 vCPUs (AMD EPYC, Intel Xeon).", "melt and quench of the insulator on the channel with PET-MAD, 10 runs (228 atoms): 1,107 to 1,893 s each on 16 vCPUs (AMD EPYC).", "r²SCAN relaxation of the stack in our DFT code, 10 runs (228 atoms): 96 to 361 s each on 16 vCPUs (AMD EPYC, Intel Xeon)."]}